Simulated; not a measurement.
{"formula": "TlSr2AtO6", "space_group": "R3", "property": "effective masses", "method": {"name": "r²SCAN without spin–orbit coupling or phonons, as the bare bands' conductivity masses, averaged over each edge's carriers at 300 K", "program": "The DFT code and BoltzTraP2 26.3.1", "known_error": "Without spin–orbit coupling, masses in compounds of Tl, Pb, Bi, Po or At can be far off, and in our tests on two lead chalcogenides were about four times the measured ones or more."}, "notes": ["A carrier's mass is the harmonic mean over directions.", "The distance to the next band is the least at one k-point, among the states within 0.1 eV of the edge.", "Spin–orbit coupling on its heavy atoms can change the masses markedly.", "Coordinates of k are in the reciprocal axes of the conventional cell.", "The remaining notes are on the crystal's structure and ground state.", "Nearly all the compounds of At from which the hull is built are copies of like elements' compounds, so a missing competing phase is likelier than usual.", "Spin–orbit coupling, left out unless a result names it, is strong in At. In our r²SCAN tests it raised four astatides' formation energies by 0.2 eV per At atom, lowered KAtF₄'s by as much, and narrowed the astatides' gaps by up to 0.9 eV.", "The gap in r²SCAN is typically 20 to 30% too narrow, by our tests.", "With spin–orbit coupling a gap in r²SCAN is usually too narrow, so it needn't be nearer the real one than the gap without."], "structure": {"cell": {"a": 6.036, "c": 14.757}, "sites": [["Tl", "3a", 0, 0, 0], ["Sr", "3a", 0, 0, 0.2342], ["Sr", "3a", 0, 0, 0.7356], ["At", "3a", 0, 0, 0.5031], ["O", "9b", 0.0048, 0.4111, 0.7637], ["O", "9b", 0.027, 0.6065, 0.2606]], "relaxed_in": "r²SCAN", "starting_structure": "a guess, made by putting other elements into another crystal's structure, with its cell estimated from like compounds, by learned potentials and a fit to DFT's volumes"}, "values": {"electron_mass_mₑ": 0.39, "electron_masses_by_direction_mₑ": {"in the ab plane": 0.38, "along c": 0.42}, "electron_density_of_states_mass_mₑ": 0.81, "effective_density_of_conduction_states_at_300_K_per_cm3": 1.8e+19, "conduction_bottom_at": "zone-boundary point k = (0.5, 0, 0.5)", "distance_to_the_next_conduction_band_eV": 2.91, "hole_mass_mₑ": 0.99, "hole_masses_by_direction_mₑ": {"in the ab plane": 1.0, "along c": 0.93}, "hole_density_of_states_mass_mₑ": 4.7, "effective_density_of_valence_states_at_300_K_per_cm3": 2.6e+20, "valence_top_at": "zone-boundary point k = (0, 0.5, 1)", "distance_to_the_next_valence_band_eV": 1.33}, "ground_state": {"method": "r²SCAN", "program": "dft", "energy_above_hull_meV_per_atom": 0, "magnetic_order": "none"}, "run_times": {"this_property": ["r²SCAN single point with band energies, 2 runs (10 atoms, 4×4×4 k-mesh): 11 s (bands at 60 k-points) and 16 s (bands at 100 k-points) on 4 vCPUs (AMD EPYC).", "r²SCAN single point with band energies, 4 runs (10 atoms, 4×4×4 k-mesh): from 25 s (bands at 320 k-points) to 31 s (bands at 262 k-points) on 16 vCPUs (Intel Xeon), summing to 1.9 min.", "BoltzTraP2, band interpolation and Boltzmann transport (10 atoms, 2 bands, 659 irreducible k-points): 29 s on 4 vCPUs (Intel Xeon).", "Together these used 34 vCPU-minutes."]}}